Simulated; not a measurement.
{"formula": "NaTcO(PO4)", "space_group": "C2/c", "property": "a calculation that gave no result", "of": {"calculation": "a fit to the energies of spin orders", "settings": {"transition": "Néel"}}, "method": {"name": "a fit to the energies of spin orders, for the crystal as relaxed in r²SCAN", "program": "The DFT code for the ground state"}, "notes": ["The remaining notes are on the crystal's structure and ground state.", "r²SCAN can choose the wrong magnetic order, or give one to a crystal that really has none."], "caution": "The crystal's structure or ground state is in some doubt; see the notes after the results.", "structure": {"cell": {"a": 6.649, "b": 8.542, "c": 7.2, "beta": 115.46}, "sites": [["Na", "4e", 0, 0.3309, 0.25], ["Tc", "4a", 0, 0, 0], ["P", "4e", 0, 0.682, 0.25], ["O", "4e", 0, 0.0698, 0.25], ["O", "8f", 0.1019, 0.2166, 0.6339], ["O", "8f", 0.1776, 0.427, 0.9051]], "relaxed_in": "r²SCAN", "starting_structure": "a calculated one from the Alexandria database"}, "ground_state": {"method": "r²SCAN", "program": "dft", "energy_above_hull_meV_per_atom": 0, "magnetic_order": "antiferromagnetic"}, "notes_on_the_results": {"notes": ["The calculation in r²SCAN gave no ordering temperature. The couplings were to be fitted to the energies of collinear orders. 16 runs were made, in cells of up to 32 atoms, of which 2 are left out, for moments that changed their sizes or directions. The k-meshes have 24 to 48 points. That leaves too few to fix the couplings, so there are no values. Spins that turn over or change size with their order don't follow a Heisenberg model.", "The remaining notes are on the crystal's structure and ground state.", "Without a U, the gap in r²SCAN of a compound with moments on an open d shell can be several times too narrow."]}, "run_times": {"this_calculation": ["r²SCAN single point, 14 runs (32 atoms, spin-polarised): from 7 s to 23 s (both of those: 30 k-points) on 16 vCPUs, summing to 3.2 min.", "r²SCAN single point, 2 runs (16 atoms, 48 k-points, spin-polarised): 15 to 18 s each on 4 vCPUs (Intel Xeon).", "Together these used 53 vCPU-minutes."]}}